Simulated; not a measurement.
{"formula": "V2Rh3", "space_group": "Immm", "property": "relaxed structure and formation energy", "method": {"name": "r²SCAN", "program": "dft", "known_error": "On alloys and other crystals with few anions or none in our tests, it missed measured formation enthalpies by 0.05 eV per atom and volumes by 1.5% on average. Its competing phases and elements may have used one too. Put on one zero, their energies agreed within 0.13 meV per atom in nine of ten, but about one magnetic run in fifty ended in another state."}, "notes": ["A learned potential took the relaxation's first steps, and DFT finished it. No distortion of lower symmetry was looked for, except any that an order of spins or orbitals brings, so the crystal may be unstable against one.", "The hull is built from a list of measured and predicted phases of these elements, in the same method. Most of those were relaxed by a learned potential and then loosely by DFT, which in a few left the potential's cell as it was.", "In our tests the cohesive energies of 22 transition metals missed by 0.4 eV per atom on average, and a compound carries its elements' errors in proportion.", "The states at the Fermi level are averaged over about 0.1 eV.", "A label such as Rh1 counts that element's sites, in the structure's order.", "The formation energy is relative to bcc V and fcc Rh.", "Our list of phases has no other structure of this formula, so none was compared."], "values": {"formation_energy_eV_per_atom": -0.383, "energy_above_hull_meV_per_atom": 52, "cohesive_energy_eV_per_atom": 5.52, "band_gap_eV": 0.0, "states_at_fermi_level_per_eV_per_atom": 0.94, "unenhanced_sommerfeld_coefficient_mJ_per_K2_per_mol_of_atoms": 2.23, "density_g_per_cm3": 10.07, "volume_Å3_per_atom": 13.54, "magnetic_order": "none", "dimensions_of_bonding": 3, "is_polar": false, "nearest_neighbours_Å": {"V–Rh": 2.55}, "neighbours": {"V": "9 Rh (4 at 2.55, 4 at 2.68 and 1 at 2.81 Å) and 3 V (2 at 2.73 and 1 at 2.94 Å) [cuboctahedron]", "Rh1": "8 V at 2.68 Å and 4 Rh (2 at 2.70 and 2 at 2.73 Å) [cuboctahedron]", "Rh2": "5 V (4 at 2.55 and 1 at 2.81 Å) and 7 Rh (1 at 2.70, 2 at 2.73 and 4 at 2.75 Å) [cuboctahedron]"}, "lowest_mixture_of_other_formulas": [{"formula": "VRh", "space_group": "Cmmm", "share_of_atoms": 0.6, "formation_energy_eV_per_atom": -0.442, "structure_is_from": "the Materials Project"}, {"formula": "VRh3", "space_group": "P6_3/mmc", "share_of_atoms": 0.4, "formation_energy_eV_per_atom": -0.424, "structure_is_from": "the Materials Project"}], "energy_above_that_mixture_meV_per_atom": 52}, "structure": {"cell": {"a": 2.728, "b": 3.556, "c": 13.955}, "sites": [["V", "4i", 0, 0, 0.3945], ["Rh", "2a", 0, 0, 0], ["Rh", "4i", 0, 0, 0.1932]], "relaxed_in": "r²SCAN", "before_relaxation": {"source": "a calculated one from the Alexandria database", "space_group": "Immm", "cell": {"a": 2.748, "b": 3.606, "c": 14.021}, "sites": [["V", "4i", 0, 0, 0.3946], ["Rh", "2a", 0, 0, 0], ["Rh", "4i", 0, 0, 0.1936]]}}, "notes_on_the_results": {"notes": ["The VRh₃ in the mixture lies 9 meV per atom below a measured form, which is in space group Pm-3m (COD 1523066).", "The relaxed crystal is itself among the listed phases, one from Alexandria.", "No lower state came from starting with parallel or opposed spins. The first, coarse run had moments, which died in the relaxation."]}, "run_times": {"relaxation_and_ground_state": ["The learned potential PET-OMat, first guess at the structure, which DFT may not use (5 atoms): 9 s on 4 vCPUs (AMD EPYC).", "r²SCAN single point, 12 runs (5 atoms): from 6 s (480 k-points, light settings) to 22 s (480 k-points, spin-polarised, light settings) on 4 vCPUs (AMD EPYC), summing to 2.6 min.", "r²SCAN single point, 4 runs (10 atoms, 240 k-points, spin-polarised, light settings): 8 to 13 s each on 16 vCPUs (AMD EPYC), summing to 41 s.", "r²SCAN relaxation, 2 runs (5 atoms, 560 k-points, spin-polarised): 10 s (5 steps) and 11 s (7 steps) on 16 vCPUs (AMD EPYC).", "r²SCAN single point with band energies (5 atoms, 640 k-points, bands at 535 k-points): 19 s on 4 vCPUs (AMD EPYC).", "Together these used 29 vCPU-minutes."]}}